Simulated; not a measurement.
{"property": "adsorption energy", "adsorbate": "SiH4", "adsorbate_name": "silane", "adsorbate_formula": "H4Si", "surface": "Mo(110), with half a layer of O in threefold hollows (2×1)", "series": ["Adsorption of the hydrides of Si, P, S and Cl on Mo(110), with half a layer of O in threefold hollows (2×1), changing the element", "Adsorption of the chlorosilanes on Mo(110), with half a layer of O in threefold hollows (2×1), changing the number of Cl", "Adsorption of the compounds SiX4 on Mo(110), with half a layer of O in threefold hollows (2×1), changing the ligands", "Adsorption of the compounds MH4 on Mo(110), with half a layer of O in threefold hollows (2×1), changing the central atom M", "Adsorption of SiH4 on metals with adsorbed O, changing the metal, with its usual cover of O", "Adsorption of SiH4 on the metals, nitrides and oxides that meet in selective deposition, changing the surface"], "definition": "The energy of the slab with one adsorbate, less those of the relaxed clean slab and the free adsorbate, so that a negative one means binding. It has no zero-point, thermal or spin–orbit term.", "method": "Plane-wave PAW DFT, with a dipole correction and Gaussian smearing of 0.2 eV, extrapolated to none. r²SCAN+rVV10 relaxed the slabs at a cutoff of 570 eV with a Γ-centred 3×3 mesh. rev-vdW-DF2, vdW-DF2 and RPBE each relaxed the lowest structure and its references again, with no search of its own (so a looser form may be lower in it) and with the slab scaled to its own lattice, at 510 eV (570 for vdW-DF2). The free adsorbate is in a box, at Γ with 0.01 eV of smearing. The DFT code's cutoffs are the middle of a smooth edge, and its single points have its search for lower electronic states. The slab's runs have no spin.", "slab": "The slab was cut from the bulk crystal, with 4 atomic layers. The lowest 2 are held at the bulk's places. Its cell has 64 Mo and 8 O, and one adsorbate on one side, which is 0.89 per nm².", "search": "The learned potential PET-MAD with D3 and another learned potential proposed poses from 208 starts and 48 further moves. DFT took a few steps in 13 trials, and went on to relax 8. The search was for the whole molecule, and didn't look for its reactions, whose products may lie much lower. Starts were put in contact, so a barrier may lie between the gas and a structure here.", "known_errors": "This sort of face wasn't checked against measurements. On others r²SCAN+rVV10 mostly bound small adsorbates too strongly, with mean errors of 23% for atoms, radicals and CO on bare metals, 31% for other molecules there and 41% on bare conducting compounds. Against the RPA on its own structures, on Cu, Ru, Mo and TiN, r²SCAN+rVV10 bound molecules more strongly by 0.42 eV on average (44%, in 38 cases), and atoms and radicals by 0.45 eV (12%, in 17). rev-vdW-DF2 did so by 21% and 13%. In 70 random cases, two searches that were at least as thorough as this one differed by over 0.05 eV in five (by up to 1.2 eV, or about 50%), and in a sixth only one of them found a minimum with the molecule whole. So a lower structure is missed in a few per cent or more. In 25 cases, 1.3 to 2 times the area moved the energy by 0.02 eV on average (1%), and 0.19 at most. On ten metallic faces two more held layers moved CO's and O's energies by 0.06 eV on average (2%), and by 0.13 at most.", "notes": ["The pattern of O is borrowed from W(110)."], "adsorption_energy_eV": {"r²SCAN+rVV10": -0.43, "rev-vdW-DF2": -0.38, "vdW-DF2": -0.25, "RPBE": -0.02}, "agreement": "The 4 functionals agree on the sign. They span 0.41 eV, or 95% of r²SCAN+rVV10's value.", "lower_product_from_another_start": {"about": "So in r²SCAN+rVV10 the whole adsorbate is at best metastable. The barrier to this wasn't calculated and may be high, and other products may lie lower.", "binding": "It is split into SiH3 (bonded to the surface's O) and H (bonded to the surface's Mo). Within the adsorbate 1 Si–H bond opened.", "energy_from_the_same_zero_eV": {"r²SCAN+rVV10": -1.34, "rev-vdW-DF2": -1.16, "vdW-DF2": -0.87, "RPBE": -0.51}}, "in_r²SCAN+rVV10": {"geometry": {"about": "A bond here is a distance within 0.4 Å of the sum of two covalent radii, or 0.3 Å with H.", "binding": "1 of its H is bonded to 1 Mo of the surface.", "bonds_to_the_surface": {"adsorbate H (which had bonds to 1 Si) to surface Mo (which had 1 O among its neighbours)": {"ang": [1.98], "bond_index_ICOBI": [0.14]}}, "height_of_its_lowest_Si_over_the_outermost_O_ang": 2.08, "its_most_changed_bonds_free_and_adsorbed_ang": {"Si–H": [[1.481, 1.55], [1.481, 1.473], [1.481, 1.476], [1.481, 1.482]]}, "largest_move_in_the_slab_but_for_H_ang": {"Mo": 0.09}, "shortest_distance_to_its_periodic_images_ang": 8.44}, "parts_of_the_energy_eV": {"straining_the_slab": 0.09, "straining_the_adsorbate": 0.09, "joining_the_two_in_those_shapes": -0.61}, "rVV10's_term_within_the_whole_eV": -0.23, "bader_charges_e": {"net_on_the_adsorbate's_atoms": 0.04, "at_its_closest_bonds_before_and_after": {"adsorbate H (which had bonds to 1 Si)": [-0.69, -0.69], "surface Mo (which had 1 O among its neighbours)": [0.37, 0.43]}}, "dipole_of_the_free_adsorbate_debye": 0.0, "work_function_clean_and_covered_eV": [5.17, 4.7], "d_band_centre_of_the_clean_site_from_the_fermi_level_eV": {"Mo": -0.37}, "vibrations": {"about": "Harmonic and unscaled. The slab is fixed. Modes against the surface are rough, and those under 100 cm⁻¹ aren't listed.", "free_per_cm": [2243, 2243, 2242, 2233, 977, 977, 908, 907, 907], "adsorbed_per_cm": [2287, 2266, 2231, 1824, 1083, 941, 920, 847, 758, 447, 243, 156, 103], "change_of_zero_point_energy_on_adsorption_eV": 0.04}, "structure": {"about": "In Å, from the slab's nearest atom, with z along the outward normal.", "cell_ang": [[10.891, 0.0, 0.0], [-3.63, 10.268, 0.0], [0.0, 0.0, 25.0]], "adsorbate": ["Si -0.30 0.00 3.18", "H -0.03 1.42 3.50", "H -1.43 -0.54 3.97", "H 0.89 -0.86 3.25", "H -0.92 0.00 1.76"], "nearest_atoms_of_the_slab": ["Mo 0.00 0.00 0.00", "Mo -2.61 -0.07 -0.04", "O 1.51 0.90 1.13", "O 2.35 -1.70 1.11", "O -3.10 -1.70 1.09", "O 0.53 3.43 1.09", "Mo -0.89 2.62 -0.11", "Mo -1.68 -2.65 -0.02", "O -4.01 0.87 1.10", "Mo 0.92 -2.53 -0.08"]}}, "as_the_other_functionals_relaxed_it": {"rev-vdW-DF2": {"lattice_longer_by_percent": 0.1, "bond_from_its_H_to_Mo_ang": 2.01}, "vdW-DF2": {"lattice_longer_by_percent": 2.7, "binding": "Its H is near enough to the surface's Mo for a long or partial bond.", "distance_from_its_H_to_Mo_ang": 2.37}, "RPBE": {"lattice_longer_by_percent": 1.0, "binding": "No atom of it is within bonding distance of the surface, and it has no ordinary hydrogen bond.", "distance_from_its_H_to_Mo_ang": 4.7}}, "orbital_levels_from_the_vacuum_eV": {"about": "An empty level within 1.2 eV of the vacuum is left out.", "r²SCAN+rVV10": {"free_adsorbate": {"highest_filled": -8.83}}}, "runs_below": "They are those on the slab with its adsorbate, and any that ran out of memory. The references' had like inputs, and are left out with their warnings. The first steps were stopped after six on purpose, which the DFT code can call a failure.", "run_times": ["relaxations with a learned potential, and not DFT (77 atoms): 7 s on one shared H100.", "search for poses with the learned potential PET-MAD-S 1.6.0 and D3 (77 atoms): 1,277 s on 16 vCPUs (AMD EPYC).", "r²SCAN+rVV10 first steps from several poses in the DFT code, 4 runs (77 atoms): 846 to 1,907 s each on 8 vCPUs (AMD EPYC, Intel Xeon).", "r²SCAN+rVV10 relaxation, 6 runs (77 atoms): 376 to 1,618 s each on 8 vCPUs (AMD EPYC).", "run in the DFT code that needed more memory, 3 runs: 453 to 974 s each on 8 vCPUs (AMD EPYC).", "r²SCAN+rVV10 forces at displaced structures, for vibrations, in the DFT code (77 atoms): 2,633 s on 16 vCPUs (AMD EPYC).", "r²SCAN+rVV10 single point (77 atoms): 433 s on 16 vCPUs (AMD EPYC).", "r²SCAN+rVV10 single point, 2 runs (77 atoms): 436 to 453 s each on 8 vCPUs (AMD EPYC).", "rev-vdW-DF2 relaxation, 2 runs (77 atoms): 404 to 588 s each on 8 vCPUs (AMD EPYC).", "rev-vdW-DF2 single point, 2 runs (77 atoms): 130 to 252 s each on 8 vCPUs (AMD EPYC, Intel Xeon).", "vdW-DF2 relaxation, 2 runs (77 atoms): 618 to 1,031 s each on 8 vCPUs (AMD EPYC, Intel Xeon).", "vdW-DF2 single point, 2 runs (77 atoms): 127 to 163 s each on 8 vCPUs (AMD EPYC).", "RPBE relaxation, 2 runs (77 atoms): 490 to 1,941 s each on 8 vCPUs (AMD EPYC).", "RPBE single point, 2 runs (77 atoms): 138 to 147 s each on 8 vCPUs (AMD EPYC)."]}